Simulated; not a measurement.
{"formula": "Sc6PuO12", "space_group": "R-3", "property": "electric field gradients and quadrupole couplings", "method": {"name": "r²SCAN+U (U = 1 eV on Pu)", "program": "dft", "known_error": "In our tests on 74 crystals, none a known magnet or with a U, 83 quadrupole couplings lay typically 10% from the measured ones, but small ones can be far off, and in four salts with nearly degenerate d orbitals Fe's Mössbauer splittings were mostly 1.6 to 3 times too large."}, "notes": ["The gradients are for atoms at rest. Vzz is the tensor's principal value of largest size. A coupling is the size of eQVzz/h, for the isotope's tabulated quadrupole moment Q (Stone, IAEA, INDC(NDS)-0833, 2021). A site's number counts its element's sites in the structure's order.", "Spin–orbit coupling is left out, which can move the gradients at and beside Pu. In our tests it moved some heavy elements' by next to nothing, and Bi's in Bi₂Se₃ by over half.", "The remaining notes are on the crystal's structure and ground state.", "r²SCAN+U can choose the wrong magnetic order, or give one to a crystal that really has none."], "caution": "Some of these results are doubtful; see the notes after them.", "structure": {"cell": {"a": 9.396, "c": 8.796}, "sites": [["Sc", "18f", 0.0295, 0.2459, 0.6368], ["Pu", "3a", 0, 0, 0], ["O", "18f", 0.0232, 0.197, 0.8788], ["O", "18f", 0.0234, 0.2143, 0.3929]], "relaxed_in": "r²SCAN+U (U = 1 eV on Pu)", "starting_structure": "a calculated one from the Alexandria database"}, "values": {"sites": {"Sc": {"Vzz_1e21_V_per_m2": -4.2, "asymmetry": 0.5, "isotope": "45Sc", "quadrupole_coupling_size_MHz": 22.3, "highest_NQR_line_MHz": 4.66}, "Pu": {"Vzz_1e21_V_per_m2": null}, "O1": {"Vzz_1e21_V_per_m2": 3.7, "asymmetry": 0.35, "isotope": "17O", "quadrupole_coupling_size_MHz": 2.29, "highest_NQR_line_MHz": 0.671}, "O2": {"Vzz_1e21_V_per_m2": 1.6, "asymmetry": 0.49, "isotope": "17O", "quadrupole_coupling_size_MHz": 0.991, "highest_NQR_line_MHz": 0.285}}}, "ground_state": {"method": "r²SCAN+U", "program": "dft", "energy_above_hull_meV_per_atom": 38, "magnetic_order": "ferromagnetic", "kind_of_order_is_decided_in_this_method": false}, "notes_on_the_results": {"notes": ["In 10²¹ V/m², Vzz comes out as +40.7 (asymmetry 0.81) at Pu. That isn't given as a value, since the f shell may be partly filled, and this calculation can't be relied on for which of its orbitals are filled.", "The gradients are those of the magnetic state, whose order, uneven filling of the orbitals or slight distortion can give a site a gradient or an asymmetry that the structure's symmetry forbids. Where it makes a site's atoms differ, the largest is given. Vzz runs from −4.20 to −3.87 at Sc, from +2.42 to +3.70 at O1 and from +1.45 to +1.60 at O2. An NQR line leaves out the hyperfine field of that order, which would split it.", "Where the asymmetry is near 1, Vzz's sign and axis say little.", "The remaining notes are on the crystal's structure and ground state.", "The ground state's moments on plutonium are the spins alone, without the orbital moments that spin–orbit coupling brings. The real moments on plutonium, and their order, may be quite different, or they may vanish.", "The magnetic order is undecided, since the lowest states are too close to rank with confidence.", "The gap depends on the order: in r²SCAN+U and on the same k-points, another state, with opposed spins and no net moment, has a gap that is 0.05 eV wider.", "An order of the f orbitals strains the crystal by up to 1.0% and shifts atoms by up to 0.04 Å, which is averaged out in the structure that is given.", "The electrons with a U may settle in several states, and this is the lowest that a search found in this cell."]}, "run_times": {"this_property": ["r²SCAN+U single point with electric field gradients (19 atoms, 216 k-points, spin-polarised): 85 s on 16 vCPUs (Intel Xeon)."]}}